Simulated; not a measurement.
{"formula": "Cu4SnP10", "space_group": "R3m", "property": "barrier to an ion's migration", "of": {"ion": "Cu", "charge": 1, "mechanism": "vacancy", "path": "the easiest"}, "method": {"name": "r²SCAN in a supercell, on paths from nudged elastic bands in the learned potential PET-MAD", "program": "The DFT code, with UPET 0.3.1 and ASE 3.30 for the paths", "known_error": ""}, "notes": ["The barrier is the least energy, above the lowest form of one isolated vacancy, at which the hops that were found join into an endless path. The energy to make the vacancy, its binding to other defects, and zero-point motion are left out.", "The supercell has 60 atoms and repeats every 10.3 Å, with the crystal's lattice held. The vacancy is made by removing Cu⁺, against a uniform background charge, so no polaron goes with it.", "The potential's own figures and the size corrections come from structures that the learned potential PET-MAD relaxed and DFT didn't. The potential was trained on r²SCAN, and has no notion of charge.", "Each energy has its own size correction, for the strain between the defect and its periodic copies, which the potential finds in a cell of 240 atoms.", "An element's sites are numbered in the order in which the structure lists them.", "The search follows a limited number of forms and hops, and can miss a lower path.", "Fixed settings of the search for hops, unless a run says otherwise: BFGS relaxes the defect's forms to 0.015 eV/Å or for 150 steps, whichever comes first. Each hop is first relaxed halfway along, in up to 5 of the roomiest ways past the atoms in between. Only hops that may bear on a barrier, and a few more, get a band, by one of those ways. Another way gets one only if its middle lies below that band's top, so a lower way can be missed. A band starts with 5 to 9 images between its ends, and has springs of 1 eV/Å² and the improved tangent. FIRE moves it to 0.3 eV/Å or for 25 steps, and then, with its top image climbing and looser limits for the others, to 0.04 eV/Å or for 80 steps. A band that passes a resting place is split there. A top image that hasn't settled is then moved on its own, by BFGS. A hop is given up if its ends relax to other places, if over 0.12 eV/Å is left on its top image, or if an atom jumps over 2.2 Å between images. In a larger cell BFGS relaxes each form and saddle to 0.01 eV/Å or for 110 steps, with a saddle kept from moving along its unstable mode, or along its band if none is found. It counts as lost there if its fastest atom's distance to one of its 4 nearest neighbours changes by over 0.3 Å. Any band still running 120 minutes into the search is stopped, and so is any relaxation at 180 minutes.", "Fixed settings of the denser bands in PET-MAD: up to 12 hops that still have no saddle, and may decide the easiest path or the barrier that was asked for, get such bands from two starts, and keep the lower. Those have 7 to 35 images between their ends, whatever number the run has set, and springs of 5 eV/Å². FIRE moves them whole for up to 250 steps, and only then do their top images climb, by BFGS. They are given up 220 minutes into the search, and in this potential the search's other two limits on time are 180 minutes longer than usual.", "Fixed settings of DFT's correction of a hop: it takes up to 10 quasi-Newton steps, which start from the potential's force constants and move no atom over 0.2 Å. They end once the next is predicted to change the energy by under 0.02 eV, or 0.06 after the last that is allowed, and that change is added. A saddle whose first forces reach 0.15 eV/Å (rms) is also tested by a step off it, if any step is left.", "The values leave out spin–orbit coupling."], "values": {"barrier_eV": 1.16, "path_crosses_the_crystal": "in the ab plane", "hops_calculated_in_DFT": [{"between": "Cu2 and Cu2", "length_Å": 3.56, "direction": "along a", "saddle_above_the_lowest_form_eV": 1.04}, {"between": "Cu2 and Cu2", "length_Å": 3.71, "direction": "along a", "saddle_above_the_lowest_form_eV": 1.16}], "neighbours_of_the_moving_ion": {"at_the_limiting_saddle": "5 P at 2.50 to 2.87 Å and 1 Sn at 2.65 Å", "nearest_other_atom_there": "P at 3.04 Å", "nearest_P_there_had_they_not_moved": "2.65 to 2.81 Å", "nearest_P_when_it_is_on_its_lattice_site": "3 at 2.23 Å"}, "size_correction_in_the_barrier_eV": -0.01, "by_the_learned_potential_alone": {"barrier_eV": 1.07, "energies_along_the_limiting_hop_without_size_correction_eV": [0.0, 0.18, 0.68, 1.01, 1.07, 1.02, 0.71, 0.19, 0.0], "limiting_hop_bows_by_Å": 0.3}}, "structure": {"cell": {"a": 7.276, "c": 17.762}, "sites": [["Cu", "3a", 0, 0, 0], ["Cu", "9b", 0.1632, 0.8368, 0.2067], ["Sn", "3a", 0, 0, 0.4279], ["P", "3a", 0, 0, 0.873], ["P", "9b", 0.1631, 0.8369, 0.832], ["P", "9b", 0.1647, 0.8353, 0.7092], ["P", "9b", 0.1713, 0.8287, 0.3326]], "relaxed_in": "r²SCAN", "starting_structure": "a calculated one from the Materials Project"}, "ground_state": {"method": "r²SCAN", "program": "dft", "energy_above_hull_meV_per_atom": 0, "magnetic_order": "none"}, "notes_on_the_results": {"notes": ["As the potential relaxes it, without DFT, the vacancy is lowest at Cu2. It is 0.33 eV higher at Cu1.", "On the potential's vacancy and saddle, r²SCAN found forces of 0.08 eV/Å (rms). Relaxing them in r²SCAN moved atoms by up to 0.09 Å. That took 1 step for the vacancy and 1 step for the saddle.", "Of 4 candidate hops, the potential has a finished band for each. With no correction for the cell's size, it has the limiting hop's top at 1.07 eV. The lowest hops that this calculation left to the potential are one from Cu2 to Cu1, of 4.28 Å, with its top at 2.15 eV; one from Cu2 to Cu1, of 4.21 Å, at 2.20 eV.", "Joining hops into one network in all three directions takes 2.40 eV, by a calculation that rests partly on structures which only the potential relaxed.", "In the supercell the potential has 1.07 eV for the saddle that limits its own easiest path, and on the same structures, with no atom moved, a second potential, PET-OMat, has 0.90 eV.", "The remaining notes are on the crystal's structure and ground state.", "At its size, the gap in r²SCAN is typically 20 to 40% too narrow, by our tests, and can be under half the real one."]}, "run_times": {"this_property": ["The learned potential PET-MAD, relaxations and nudged elastic bands for a vacancy's hops, then single points of the smaller cell in PET-OMat (59 atoms, at least 4 paths, minima and saddles relaxed again with 239 atoms): 2.5 min on 16 vCPUs (Intel Xeon).", "The learned potential PET-MAD, finite-difference Hessian to precondition DFT's steps, 3 runs (59 atoms): 45 to 47 s each on 4 vCPUs (AMD EPYC), summing to 2.3 min.", "r²SCAN single point, 4 runs (59 atoms, 4 k-points, charged cell): 26 to 28 s each on 4 vCPUs (AMD EPYC), summing to 1.8 min.", "r²SCAN single point, 2 runs (59 atoms, 4 k-points, charged cell): 10 to 12 s each on 16 vCPUs (AMD EPYC).", "Together these used 62 vCPU-minutes."]}}